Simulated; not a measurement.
{"formula": "ThI2Cl2", "space_group": "C2/m", "property": "electric field gradients and quadrupole couplings", "method": {"name": "r²SCAN+rVV10", "program": "dft", "known_error": "In our tests on 74 crystals, 83 quadrupole couplings of various elements lay typically 10% from the measured ones, and within 25% four times in five, though small ones can be far off."}, "notes": ["The gradients are for atoms at rest. Vzz is the tensor's principal value of largest size. A coupling is the size of eQVzz/h, for the isotope's tabulated quadrupole moment Q (Stone, IAEA, INDC(NDS)-0833, 2021). A site's number counts its element's sites in the structure's order.", "Spin–orbit coupling is left out, which can move the gradients at and beside Th and I. In our tests it moved some heavy elements' by next to nothing, and Bi's in Bi₂Se₃ by over half.", "We haven't compared a gradient at Th with measurement, so the known error doesn't cover it.", "The remaining notes are on the crystal's structure and ground state.", "The gap of a halide in r²SCAN+rVV10 is typically 25 to 35% too narrow, by our tests.", "With spin–orbit coupling a gap in r²SCAN+rVV10 is usually too narrow, so it needn't be nearer the real one than the gap without."], "structure": {"cell": {"a": 11.375, "b": 8.561, "c": 7.774, "beta": 92.63}, "sites": [["Th", "4i", 0.2036, 0, 0.4343], ["I", "4i", 0.0536, 0, 0.7625], ["I", "4i", 0.3381, 0, 0.1186], ["Cl", "8j", 0.1395, 0.3114, 0.3752]], "relaxed_in": "r²SCAN+rVV10", "starting_structure": "a calculated one, made by putting other elements into a structure from the Materials Project or the Crystallography Open Database and relaxing it with the learned potential PET-OMat"}, "values": {"sites": {"Th": {"Vzz_1e21_V_per_m2": -10.4, "asymmetry": 0.65, "isotope": "229Th", "quadrupole_coupling_size_MHz": 781, "highest_NQR_line_MHz": 219}, "I1": {"Vzz_1e21_V_per_m2": -20.7, "asymmetry": 0.27, "isotope": "127I", "quadrupole_coupling_size_MHz": 345, "highest_NQR_line_MHz": 102}, "I2": {"Vzz_1e21_V_per_m2": 7.25, "asymmetry": 0.53, "isotope": "127I", "quadrupole_coupling_size_MHz": 121, "highest_NQR_line_MHz": 34.5}, "Cl": {"Vzz_1e21_V_per_m2": 4.47, "asymmetry": 0.35, "Vzz_axis": "at 34° to its shortest bond (to Th)", "isotope": "35Cl", "quadrupole_coupling_size_MHz": 8.82, "highest_NQR_line_MHz": 4.5}}}, "ground_state": {"method": "r²SCAN+rVV10", "program": "dft", "energy_above_hull_meV_per_atom": 29, "magnetic_order": "none"}, "notes_on_the_results": {"notes": ["By Löwdin's projections, Cl's p orbital along the axis of Vzz holds 1.70 electrons, and the two across it 1.82 each on average. These counts move charge from anions to cations, so they compare only between sites with like neighbours, and to about 0.03 electron. In our tests an imbalance of under 0.2 electron followed the gradient poorly."]}, "run_times": {"this_property": ["r²SCAN+rVV10 single point with electric field gradients (10 atoms, 128 k-points): 17 s on 16 vCPUs (Intel Xeon).", "r²SCAN+rVV10 single point (10 atoms, 128 k-points): 13 s on 16 vCPUs (AMD EPYC).", "Together these used 8.0 vCPU-minutes."]}}